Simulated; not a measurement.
{"formula": "Ag4Au3Zn", "space_group": "C2/m", "property": "relaxed structure and formation energy", "method": {"name": "r²SCAN", "program": "dft", "known_error": "On alloys and other crystals with few anions or none in our tests, it missed measured formation enthalpies by 0.05 eV per atom and volumes by 1.5% on average. Its competing phases and elements may have used any of our builds. Put on one zero, their energies agreed within 0.13 meV per atom in nine of ten, but about one magnetic run in fifty ended in another state."}, "notes": ["A learned potential took the relaxation's first steps, and DFT finished it. No distortion of lower symmetry was looked for, except any that an order of spins or orbitals brings, so the crystal may be unstable against one.", "The values with spin–orbit coupling rest on a further run, with no atom moved. All the others leave it out.", "The hull is built from a list of measured and predicted phases of these elements, in the same method. Most of those were relaxed by a learned potential and then loosely by DFT, which in a few left the potential's cell as it was.", "In our tests the cohesive energies of 22 transition metals missed by 0.4 eV per atom on average, and a compound carries its elements' errors in proportion.", "The states at the Fermi level are averaged over about 0.1 eV.", "A label such as Ag1 counts that element's sites, in the structure's order.", "The formation energy is relative to fcc Ag, fcc Au and hcp Zn.", "Our list of phases has no other structure of this formula, so none was compared."], "structure": {"cell": {"a": 19.435, "b": 2.928, "c": 4.92, "beta": 104.07}, "sites": [["Ag", "4i", 0.1202, 0, 0.4714], ["Ag", "4i", 0.3753, 0, 0.0288], ["Au", "2a", 0, 0, 0], ["Au", "4i", 0.2509, 0, 0.253], ["Zn", "2d", 0, 0.5, 0.5]], "relaxed_in": "r²SCAN", "before_relaxation": {"source": "a calculated one from the Alexandria database", "space_group": "C2/m", "cell": {"a": 19.593, "b": 2.982, "c": 4.956, "beta": 104.18}, "sites": [["Ag", "4i", 0.1208, 0, 0.473], ["Ag", "4i", 0.3754, 0, 0.0272], ["Au", "2a", 0, 0, 0], ["Au", "4i", 0.2508, 0, 0.2524], ["Zn", "2d", 0, 0.5, 0.5]]}}, "values": {"formation_energy_eV_per_atom": -0.063, "energy_above_hull_meV_per_atom": 47, "cohesive_energy_eV_per_atom": 2.97, "band_gap_eV": 0.0, "states_at_fermi_level_per_eV_per_atom": 0.26, "unenhanced_sommerfeld_coefficient_mJ_per_K2_per_mol_of_atoms": 0.62, "density_g_per_cm3": 13.3, "volume_Å3_per_atom": 16.97, "magnetic_order": "none", "formation_energy_with_spin_orbit_eV_per_atom": -0.065, "band_gap_with_spin_orbit_eV": 0.0, "states_at_fermi_level_with_spin_orbit_per_eV_per_atom": 0.26, "dimensions_of_bonding": 3, "is_polar": false, "nearest_neighbours_Å": {"Ag–Zn": 2.79, "Ag–Ag": 2.85, "Au–Au": 2.85, "Au–Zn": 2.86}, "neighbours": {"Ag1": "2 Zn at 2.79 Å, 6 Ag (2 at 2.85, 2 at 2.88 and 2 at 2.93 Å) and 4 Au (1 at 2.86, 2 at 2.93 and 1 at 2.99 Å) [anticuboctahedron]", "Ag2": "6 Ag (2 at 2.85, 2 at 2.88 and 2 at 2.93 Å), 5 Au (2 at 2.86, 1 at 2.89 and 2 at 2.90 Å) and 1 Zn at 2.92 Å [anticuboctahedron]", "Au1": "4 Zn at 2.86 Å, 6 Ag at 2.86 Å and 2 Au at 2.93 Å [cuboctahedron]", "Au2": "6 Au (2 at 2.85, 2 at 2.88 and 2 at 2.93 Å) and 6 Ag at 2.89 to 2.99 Å [cuboctahedron]", "Zn": "6 Ag (4 at 2.79 and 2 at 2.92 Å), 4 Au at 2.86 Å and 2 Zn at 2.93 Å [cuboctahedron]"}, "lowest_mixture_of_other_formulas": [{"formula": "Ag3Au", "space_group": "Pm-3m", "share_of_atoms": 0.5, "formation_energy_eV_per_atom": -0.059, "structure_is_from": "the Materials Project"}, {"formula": "AgAu2Zn", "space_group": "P4/mmm", "share_of_atoms": 0.5, "formation_energy_eV_per_atom": -0.162, "structure_is_by_analogy": true}], "energy_above_that_mixture_meV_per_atom": 47}, "notes_on_the_results": {"notes": ["No lower state came from starting with parallel spins."]}, "run_times": {"relaxation_and_ground_state": ["The learned potential PET-MAD, first guess at the structure, which DFT may not use (8 atoms): 9 s on 4 vCPUs (AMD EPYC).", "r²SCAN single point, 4 runs (8 atoms): from 12 s (240 k-points, light settings) to 21 s (240 k-points, spin-polarised, light settings) on 4 vCPUs (AMD EPYC), summing to 67 s.", "r²SCAN single point (8 atoms, 720 k-points): 11 s on 16 vCPUs (AMD EPYC).", "r²SCAN relaxation, 2 runs (8 atoms, 5 steps): 11 s (320 k-points) and 19 s (720 k-points) on 16 vCPUs (AMD EPYC).", "r²SCAN single point with band energies (8 atoms, 405 k-points, bands at 414 k-points): 16 s on 16 vCPUs (AMD EPYC).", "r²SCAN single point with density of states (8 atoms, 196 k-points, 1,568-point k-mesh for the density of states): 13 s on 16 vCPUs (AMD EPYC).", "r²SCAN+SOC single point with density of states (8 atoms, 196 k-points, 1,568-point k-mesh for the density of states): 59 s on 16 vCPUs (Intel Xeon).", "Together these used 39 vCPU-minutes."]}}